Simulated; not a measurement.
{"formula": "MgIn2S4", "space_group": "Imma", "property": "the elastic constants, and the bulk, shear and Young's moduli", "method": {"name": "small strains, starting from the crystal as relaxed in LDA", "program": "our DFT code", "run_in": "LDA", "as_run": ["Our DFT code strained the relaxed crystal, in LDA."], "by_quantity": ["elastic constant C₁₁, elastic constant C₁₂, elastic constant C₁₃, elastic constant C₃₃, elastic constant C₄₄, elastic constant C₆₆: LDA; in the model cell's axes, which needn't be the real crystal's"], "in_general": "The cell is strained slightly along each independent direction, its atoms are relaxed, and the elastic constants are read from the stresses, in the ground state's own method and magnetic order. The moduli are Hill's means for a dense polycrystal at 0 K. They say how a perfect crystal gives at first, and nothing of when it yields or breaks. Our DFT code, VASP or ABINIT gives the forces and stresses, and our own scripts fit the constants to them. Outside our DFT code they also relax the atoms, and they correct VASP's stress for its cutoff.", "caveats": ["The real crystal is a cubic spinel that is mostly inverse, with Mg and In mixed on the octahedral sites. This is an ordered model of the wholly inverse one, in Imma, whose a and b axes lie at 45° to the cube's."]}, "notes": ["Our DFT code strained the relaxed crystal, in LDA."], "values": {"bulk_modulus_in_GPa": 77, "shear_modulus_in_GPa": 28, "Young's_modulus_in_GPa": 74}, "structure": {"cell": {"a": 7.557, "b": 7.476, "c": 10.579}, "sites": [["Mg", "4a", 0, 0, 0], ["In", "4c", 0.25, 0.25, 0.25], ["In", "4e", 0, 0.25, 0.6152], ["S", "8h", 0, 0.0119, 0.2409], ["S", "8i", 0.2267, 0.25, 0.0078]], "relaxed_in": "LDA", "starting_structure": "a guess, made by putting its elements into the structure of NiFe2O4 from the Materials Project"}, "notes_on_the_results": {"notes": ["Elastic constants in GPa (atoms relaxed under strains of about 1%, x along a and y in the plane of a and b): C₁₁ = 130, C₁₂ = 42.3, C₁₃ = 67.0, C₂₂ = 117, C₂₃ = 66.4, C₃₃ = 98.0, C₄₄ = 39.5, C₅₅ = 41.6, C₆₆ = 15.5.", "A polycrystal, by Hill's mean: bulk modulus 77.3 GPa, shear modulus 27.6 GPa, Young's modulus 74.1 GPa, Poisson's ratio 0.34."]}, "run_times": {"this_calculation": ["Our DFT code, LDA relaxation in a fixed cell for the elastic constants, 6 runs (14 atoms, 72 k-points): from 6 s (4 steps) to 15 s (3 steps) on 16 vCPUs, summing to 58 s.", "Our DFT code, LDA relaxation in a fixed cell for the elastic constants (14 atoms, 72 k-points, 3 steps): 10 s on 4 vCPUs (AMD EPYC).", "Together these used 16 vCPU-minutes."]}}